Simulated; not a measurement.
{"material": "amorphous SiO₂/largely crystalline HfO₂ with an oxide layer of Li", "family": "dipole layers between amorphous silica and largely crystalline hafnia", "design": {"dopant": "Li", "codopant": null, "share": 50}, "added_cations_1e14_per_cm2": {"Li": 7.26}, "method": "Learned potentials made this structure. NEP89 quenched the two films, and PET-MAD relaxed them, and then, with every mass set to 25 u, melted the middle of the stack at 5000 K, held it at 3200 K for 4.5 ps, cooled it to 1400 K in 9 ps and then to 100 K, and relaxed it. r²SCAN at 500 eV (PAW, Γ point, dipole correction) then relaxed it for up to 12 steps, towards 0.12 eV/Å. Atoms tagged 0 stayed where the potentials put them, and those tagged 2 moved as one body. The undoped stacks' and crystalline oxides' values were calculated beforehand in the DFT code, with the same PAW files. A threshold shift is the vacuum step of a blank, which is the same stack with a layer of HfO₂, less this stack's.", "check_against_measurements": "This method missed its check: for six elements, differences between mean shifts were 0.32 V off, where 0.25 was allowed and predicting no change gives 0.44. That supports a large change's direction, and not its size. The other quantities are unchecked. No measured shift was compared for Li.", "limits": "There is no silicon channel, gate metal or fixed charge, and the layer was put at the interface by hand. The potentials have no explicit long-range electrostatics. PET-MAD's energies favour large dipoles more than r²SCAN's do, so it probably exaggerates differences between layers. The slab's free faces can set its gap. The melt's height is fixed by an assumed volume for each oxide, which the added thickness mostly repeats.", "note": "This is one small glass. Its step scatters from glass to glass by 0.6 to 1.2 V, depending on the layer, so only the mean of many is a prediction. A state's shares are as the DFT code divides it among the atoms, and another division would give other shares.", "zero_of_the_shifts": "The blank only adds HfO₂ to HfO₂, which should shift nothing, yet its vacuum step lies 0.26 ± 0.05 V from that of the stack with no layer, for an unknown cause. So the zero of these shifts is unsure by about that much, and those from the blank were mostly more negative than the measured ones.", "threshold_shift_of_all_cells_V": {"mean": -0.852, "standard_error": 0.079, "cells": 126, "mean_from_the_stack_with_no_layer": -0.586}, "r2SCAN": {"vacuum_step_hafnia_less_silica_eV": -1.631, "slab_gap_eV": 4.108, "highest_filled_state_shares": {"O": 0.92, "Si": 0.01, "Hf": 0.05, "Li": 0.03}, "lowest_empty_state_shares": {"O": 0.39, "Si": 0.0, "Hf": 0.61, "Li": 0.0}, "threshold_shift_V": -0.029, "largest_force_left_eV_per_angstrom": 0.079, "dopants": {"Li": {"effective_coordination_number": 2.99, "oxygen_bond_angstrom": 1.954, "share_of_its_oxygens_on_Si": 0.65, "share_of_its_oxygens_on_Hf": 0.53}}, "Si_O_Si_bridges": 43, "oxygens_on_one_Si": 10, "O_O_bonds": 0}, "structure_from_the_learned_potentials": {"cell_angstrom": [10.5, 10.5, 27.0], "elements": "O O O O O O Si O O O O Si O Si O O O O O O Si Si O O O Si O O Si Si O O Si O O O Si Si O O O Si O Si O Si O O O O O Si Si Si O O Si Si O Si O Si O Si O O O Si O O O Si O Hf Hf O O Hf O Hf Hf O O Hf O O Hf O O O O O Hf Hf Hf O O O O O O Hf O Hf O O O Hf O Hf O Hf Hf Hf O O Hf O O O O O O Hf O O O O O O O O Hf O O O Hf Hf O O Hf Hf O O Li Li Li O Li Li Li Li O Li O O", "tags": "011100101001001010101011100101000010110010110100011001110010010011011101122211221122222221111111222122221222111221111121211112221121122121222111111111111111", "positions_angstrom": [[5.513, 0.102, 5.384], [9.637, 1.141, 9.904], [1.122, 7.144, 13.473], [6.501, 7.053, 10.005], [1.048, 9.253, 6.147], [4.401, 6.578, 8.272], [4.336, 3.535, 9.492], [0.268, 1.223, 5.342], [5.881, 10.116, 12.352], [9.171, 1.807, 7.329], [7.974, 6.078, 5.214], [3.449, 2.442, 11.797], [6.774, 4.021, 6.193], [9.333, 6.546, 7.956], [8.002, 0.995, 11.831], [2.059, 8.61, 8.461], [0.71, 9.697, 12.981], [5.366, 3.629, 8.274], [9.175, 6.792, 9.565], [2.837, 3.448, 8.834], [5.2, 7.6, 9.217], [8.251, 4.642, 5.993], [4.553, 4.808, 10.502], [8.358, 6.525, 11.954], [4.202, 3.525, 12.758], [6.03, 10.327, 8.398], [4.247, 4.987, 6.23], [6.428, 0.208, 9.878], [10.263, 1.562, 8.481], [2.33, 7.477, 9.82], [8.074, 7.434, 7.401], [4.642, 2.486, 5.975], [9.298, 1.867, 5.709], [9.106, 3.44, 5.271], [8.578, 3.553, 11.146], [2.879, 0.58, 5.883], [7.079, 10.289, 11.306], [1.759, 5.625, 13.468], [4.71, 0.629, 7.857], [7.489, 8.835, 5.288], [10.35, 2.049, 12.302], [4.408, 0.924, 6.267], [3.045, 5.856, 12.459], [0.032, 3.18, 13.486], [7.22, 0.104, 7.344], [4.436, 5.024, 12.138], [5.75, 8.758, 8.161], [9.016, 5.047, 7.382], [2.831, 7.26, 6.327], [3.176, 1.062, 12.568], [1.548, 8.095, 11.087], [1.318, 0.357, 6.263], [1.547, 7.996, 7.053], [1.635, 3.988, 9.723], [2.084, 3.253, 11.182], [1.76, 5.765, 9.729], [7.268, 7.373, 5.968], [4.265, 6.544, 6.65], [7.984, 8.938, 11.015], [5.257, 3.793, 6.662], [1.049, 0.831, 7.8], [7.991, 7.344, 10.631], [5.643, 7.14, 6.008], [7.098, 10.354, 5.732], [4.415, 2.239, 10.479], [3.916, 7.839, 10.218], [0.276, 7.023, 7.336], [9.072, 2.05, 11.223], [5.667, 5.805, 12.754], [0.357, 3.182, 9.07], [8.124, 0.929, 5.071], [1.719, 8.508, 12.692], [3.864, 3.911, 16.428], [0.269, 1.779, 21.499], [0.27, 7.034, 21.497], [5.522, 2.932, 21.92], [2.268, 6.842, 17.501], [5.622, 2.929, 16.102], [9.023, 8.184, 21.922], [9.02, 9.619, 20.393], [0.415, 0.641, 17.708], [9.02, 10.246, 18.206], [2.014, 8.182, 21.923], [7.269, 7.035, 21.502], [7.269, 0.53, 19.912], [3.768, 0.53, 19.91], [2.019, 4.368, 20.4], [5.52, 8.183, 21.929], [9.02, 5.741, 21.87], [5.579, 8.486, 14.411], [5.544, 4.558, 18.351], [1.953, 4.392, 18.225], [5.708, 8.567, 16.352], [4.569, 10.32, 13.806], [7.14, 0.608, 17.812], [8.676, 8.053, 14.5], [7.273, 3.256, 20.106], [3.769, 5.781, 19.915], [0.272, 5.773, 19.917], [0.178, 4.824, 16.2], [0.271, 3.247, 20.108], [3.769, 7.032, 21.501], [5.516, 0.492, 21.867], [2.018, 9.617, 20.392], [7.594, 2.215, 16.743], [0.269, 8.497, 20.099], [2.022, 5.74, 21.872], [5.521, 4.372, 20.396], [0.139, 10.106, 16.059], [3.721, 0.383, 17.698], [7.224, 9.991, 16.185], [5.519, 9.62, 20.398], [9.023, 4.37, 20.399], [7.048, 5.8, 17.733], [7.498, 7.618, 17.105], [10.369, 2.436, 17.069], [1.789, 3.465, 16.161], [5.534, 9.717, 18.25], [2.017, 2.929, 21.928], [5.195, 1.572, 14.774], [3.77, 3.255, 20.111], [2.296, 1.63, 17.063], [5.129, 6.765, 17.072], [3.729, 5.501, 17.764], [5.285, 1.72, 17.664], [9.018, 0.489, 21.866], [3.77, 8.503, 20.113], [0.269, 0.523, 19.914], [7.063, 4.608, 16.082], [8.91, 4.875, 18.13], [7.268, 5.782, 19.918], [1.12, 2.493, 14.484], [8.989, 8.806, 16.18], [9.02, 2.931, 21.925], [5.518, 5.741, 21.87], [4.056, 9.846, 16.018], [7.27, 1.786, 21.495], [0.458, 5.972, 17.806], [7.268, 8.504, 20.111], [2.018, 0.487, 21.864], [3.768, 1.782, 21.496], [8.956, 3.666, 16.27], [2.003, 9.845, 18.278], [10.249, 7.652, 17.218], [1.255, 0.689, 12.027], [9.701, 7.77, 13.082], [7.165, 7.346, 13.581], [2.287, 5.006, 14.824], [4.528, 7.38, 13.252], [9.597, 5.149, 11.318], [1.546, 8.476, 16.938], [0.618, 0.364, 14.432], [9.15, 3.408, 14.295], [7.322, 4.846, 12.158], [3.224, 8.831, 13.188], [0.526, 4.654, 12.881]]}, "structure_after_r2SCAN": {"cell_angstrom": [10.5, 10.5, 27.0], "elements": "O O O O O O Si O O O O Si O Si O O O O O O Si Si O O O Si O O Si Si O O Si O O O Si Si O O O Si O Si O Si O O O O O Si Si Si O O Si Si O Si O Si O Si O O O Si O O O Si O Hf Hf O O Hf O Hf Hf O O Hf O O Hf O O O O O Hf Hf Hf O O O O O O Hf O Hf O O O Hf O Hf O Hf Hf Hf O O Hf O O O O O O Hf O O O O O O O O Hf O O O Hf Hf O O Hf Hf O O Li Li Li O Li Li Li Li O Li O O", "tags": "011100101001001010101011100101000010110010110100011001110010010011011101122211221122222221111111222122221222111221111121211112221121122121222111111111111111", "positions_angstrom": [[5.513, 0.102, 5.384], [9.54, 1.068, 9.828], [0.878, 7.081, 13.359], [6.439, 6.997, 9.973], [1.048, 9.253, 6.147], [4.401, 6.578, 8.272], [4.326, 3.511, 9.489], [0.268, 1.223, 5.342], [5.744, 10.022, 12.317], [9.171, 1.807, 7.329], [7.974, 6.078, 5.214], [3.348, 2.387, 11.746], [6.774, 4.021, 6.193], [9.333, 6.546, 7.956], [7.93, 0.883, 11.842], [2.059, 8.61, 8.461], [0.44, 9.642, 12.824], [5.366, 3.629, 8.274], [9.14, 6.759, 9.562], [2.837, 3.448, 8.834], [5.16, 7.614, 9.218], [8.251, 4.642, 5.993], [4.48, 4.771, 10.525], [8.221, 6.352, 11.88], [4.073, 3.448, 12.762], [6.03, 10.327, 8.398], [4.247, 4.987, 6.23], [6.405, 0.175, 9.887], [10.263, 1.562, 8.481], [2.284, 7.444, 9.782], [8.074, 7.434, 7.401], [4.642, 2.486, 5.975], [9.298, 1.867, 5.709], [9.106, 3.44, 5.271], [8.353, 3.43, 10.989], [2.879, 0.58, 5.883], [6.985, 10.192, 11.326], [1.517, 5.561, 13.41], [4.71, 0.629, 7.857], [7.489, 8.835, 5.288], [10.211, 2.024, 12.134], [4.408, 0.924, 6.267], [2.866, 5.762, 12.467], [-0.223, 3.119, 13.345], [7.22, 0.104, 7.344], [4.279, 4.951, 12.153], [5.75, 8.758, 8.161], [9.016, 5.047, 7.382], [2.831, 7.26, 6.327], [3.009, 0.992, 12.45], [1.391, 8.02, 10.981], [1.318, 0.357, 6.263], [1.547, 7.996, 7.053], [1.615, 3.981, 9.692], [2.02, 3.244, 11.151], [1.733, 5.738, 9.665], [7.268, 7.373, 5.968], [4.265, 6.544, 6.65], [7.896, 8.841, 11.046], [5.257, 3.793, 6.662], [1.049, 0.831, 7.8], [7.918, 7.265, 10.608], [5.643, 7.14, 6.008], [7.098, 10.354, 5.732], [4.374, 2.209, 10.471], [3.862, 7.817, 10.223], [0.276, 7.023, 7.336], [8.908, 1.952, 11.113], [5.495, 5.754, 12.76], [0.339, 3.148, 9.061], [8.124, 0.929, 5.071], [1.45, 8.452, 12.572], [3.412, 3.689, 16.304], [-0.224, 1.587, 21.304], [-0.223, 6.842, 21.302], [5.029, 2.74, 21.726], [1.788, 6.685, 17.39], [5.205, 2.8, 15.992], [8.53, 7.992, 21.727], [8.528, 9.427, 20.198], [-0.057, 0.464, 17.522], [8.543, 10.064, 18.03], [1.522, 7.989, 21.728], [6.776, 6.843, 21.307], [6.776, 0.338, 19.718], [3.276, 0.338, 19.716], [1.527, 4.176, 20.205], [5.027, 7.991, 21.735], [8.527, 5.549, 21.676], [5.229, 8.32, 14.272], [5.077, 4.37, 18.15], [1.475, 4.224, 18.052], [5.251, 8.382, 16.198], [4.313, 10.207, 13.681], [6.665, 0.438, 17.625], [8.298, 7.847, 14.357], [6.78, 3.064, 19.911], [3.277, 5.589, 19.72], [-0.22, 5.58, 19.723], [-0.267, 4.667, 16.024], [-0.222, 3.055, 19.913], [3.276, 6.84, 21.307], [5.024, 0.3, 21.672], [1.526, 9.425, 20.197], [7.162, 2.068, 16.615], [-0.223, 8.304, 19.904], [1.53, 5.547, 21.677], [5.028, 4.18, 20.201], [-0.347, 9.959, 15.868], [3.256, 0.205, 17.509], [6.756, 9.827, 16.008], [5.026, 9.428, 20.203], [8.53, 4.178, 20.204], [6.583, 5.619, 17.542], [7.029, 7.445, 16.948], [9.92, 2.265, 16.864], [1.362, 3.299, 16.055], [5.053, 9.522, 18.072], [1.525, 2.737, 21.734], [4.868, 1.436, 14.668], [3.277, 3.063, 19.916], [1.824, 1.452, 16.923], [4.667, 6.566, 16.868], [3.255, 5.34, 17.563], [4.827, 1.531, 17.509], [8.526, 0.297, 21.671], [3.278, 8.311, 19.918], [-0.224, 0.33, 19.719], [6.636, 4.454, 15.878], [8.437, 4.688, 17.935], [6.776, 5.59, 19.723], [0.818, 2.378, 14.345], [8.522, 8.647, 16.019], [8.527, 2.739, 21.73], [5.025, 5.549, 21.675], [3.641, 9.71, 15.819], [6.777, 1.594, 21.3], [-0.022, 5.813, 17.63], [6.776, 8.311, 19.916], [1.525, 0.295, 21.669], [3.276, 1.59, 21.301], [8.527, 3.504, 16.063], [1.528, 9.657, 18.079], [9.778, 7.493, 17.057], [1.105, 0.653, 11.94], [9.419, 7.5, 13.037], [6.802, 7.094, 13.471], [1.925, 4.96, 14.814], [4.222, 7.332, 13.05], [9.412, 5.007, 11.155], [1.06, 8.294, 16.755], [0.121, 0.261, 14.252], [8.847, 3.285, 14.088], [7.145, 4.707, 12.018], [2.953, 8.778, 13.041], [0.308, 4.589, 12.772]]}, "run_times": ["melt and quench of 2 cells with the learned potential PET-MAD, 64 runs (156 atoms): 1,979 to 5,468 s each on 4 vCPUs (AMD EPYC, Intel Xeon).", "r²SCAN relaxation, 126 runs (156 atoms): 79 to 797 s each on 16 vCPUs (AMD EPYC, Intel Xeon).", "HSE06 single point, 4 runs (156 atoms): 360 to 636 s each on 16 vCPUs (AMD EPYC, Intel Xeon)."]}